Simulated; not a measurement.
{"formula": "Tl2SbCl5", "space_group": "C2", "property": "Mössbauer parameters", "of": {"nucleus": "121Sb"}, "method": {"name": "r²SCAN+rVV10", "program": "dft", "known_error": "In our tests its isomer shifts missed 16 measured ones by 0.5 mm/s on average, and its quadrupole couplings missed 83 measured ones of various elements, three of them Sb's, by 10% in the median."}, "notes": ["The parameters are for atoms at rest. Velocities are for the γ ray of 37.13 keV. The coupling is eQVzz, for the ground level's tabulated quadrupole moment Q of −543 mb (Stone, IAEA, INDC(NDS)-0833, 2021).", "The isomer shift is against InSb, from the density at the nucleus by a straight line that is fitted to the measured shifts of 16 sites. In our tests that line put InSb itself at +0.47 mm/s, and not at zero. How well it ranks similar crystals hasn't been tested.", "Spin–orbit coupling is left out, which can move the gradients at and beside Tl and Sb. In our tests it moved some heavy elements' by next to nothing, and Bi's in Bi₂Se₃ by over half.", "The remaining notes are on the crystal's structure and ground state.", "Without spin–orbit coupling, the gap in r²SCAN+rVV10 of a halide of Tl or Pb is typically about 10% too narrow."], "values": {"sites": {"Sb": {"isomer_shift_mm_per_s": -8.11, "quadrupole_coupling_mm_per_s": 3.84, "Vzz_1e21_V_per_m2": -8.75, "asymmetry": 0.23, "Vzz_axis": "along b (towards a neighbouring Cl)"}}}, "structure": {"cell": {"a": 12.247, "b": 5.737, "c": 8.77, "beta": 116.36}, "sites": [["Tl", "4c", 0.2189, 0, 0.7205], ["Sb", "2a", 0, 0.9749, 0], ["Cl", "2a", 0, 0.3981, 0], ["Cl", "4c", 0.0411, -0.0061, 0.319], ["Cl", "4c", 0.2377, 0.0023, 0.1094]], "relaxed_in": "r²SCAN+rVV10", "starting_structure": "a calculated one from the Alexandria database"}, "ground_state": {"method": "r²SCAN+rVV10", "program": "dft", "energy_above_hull_meV_per_atom": 73, "magnetic_order": "none"}, "notes_on_the_results": {"notes": ["By Löwdin's projections, Sb's valence shell holds 1.88 s and 2.01 p electrons, of which the p orbital along the axis of Vzz holds 0.70 electrons, and the two across it 0.65 each on average. These counts move charge from anions to cations, so they compare only between sites with like neighbours, and to about 0.03 electron. In our tests an imbalance of under 0.2 electron followed the gradient poorly. In a few test crystals an s electron was worth about −19 mm/s of shift, and a p electron +1.", "The remaining notes are on the crystal's structure and ground state.", "The crystal lies 73 meV per atom above another structure of this formula, one built by analogy with a form of K₂SbCl₅, in space group P2_1/c."]}, "run_times": {"this_property": ["r²SCAN+rVV10 single point with electric field gradients (8 atoms, 180 k-points): 12 s on 16 vCPUs (Intel Xeon).", "r²SCAN+rVV10 single point (8 atoms, 180 k-points): 15 s on 16 vCPUs (Intel Xeon).", "Together these used 7.2 vCPU-minutes."]}}